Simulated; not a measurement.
{"formula": "MgTi2Pt2", "space_group": "P4/mbm", "property": "optical response and colour of a metal", "method": {"name": "r²SCAN", "program": "dft", "known_error": "In our tests on 21 metals, its reflectance near 633 nm missed the measured one by 4 percentage points in the median, but by 19 to 28 in copper, TiN and AuAl₂, and in an earlier test by 38 in VN."}, "notes": ["The spectrum is that of independent particles, without local fields or spin–orbit coupling. The free electrons' damping isn't calculated, but taken as 0.1 eV. The transitions between bands are smeared by 0.1 eV, and their lifetimes, which would smooth peaks and dips, are left out.", "A reflectance is a flat surface's at normal incidence, and the colour is that of its mirror reflection in daylight. They and ε are means over polarisations. The film is free-standing and has that mean ε, and the sunlight is AM1.5G. The sphere is far smaller than the wavelength, and a value for a range is a mean over photon energy. The dip is the lowest clear local minimum from 390 to 750 nm, and its place is only rough.", "The lowest plasmon is taken as the first energy at which ε₁ rises through zero with an ε₂ under 2, or under 5 if that zero is sharp. The strongest peak of energy loss can lie far higher. Over 8 eV ε₁ often grazes zero, so the plasmon can be many eV wide, and another zero could have counted. Its energy hasn't been tested against measurement."], "structure": {"cell": {"a": 7.423, "c": 3.059}, "sites": [["Mg", "2a", 0, 0, 0], ["Ti", "4h", 0.1643, 0.6643, 0.5], ["Pt", "4g", 0.3662, 0.8662, 0]], "relaxed_in": "r²SCAN", "starting_structure": "a calculated one from the Alexandria database"}, "values": {"unscreened_plasma_energy_of_free_electrons_eV": 3.34, "least_unscreened_plasma_energy_over_polarisations_eV": 2.29, "polarisation_of_plasmon_and_onset": "along c", "lowest_plasmon_eV": 12.57, "interband_onset_eV": null, "reflectance_percent": {"450 nm": 49, "550 nm": 58, "633 nm": 56, "650 nm": 57}, "permittivity_at_633_nm": {"ε1": -0.74, "ε2": 23}, "dip_in_reflectance": {"wavelength_nm": 400, "reflectance_percent": 41}, "interband_ε2": {"0.5 eV": 76, "0.75 eV": 52, "1 eV": 34, "1.25 eV": 31, "1.5 eV": 29, "2 eV": 22, "3 eV": 11, "5 eV": 13}, "plasmonic_quality_−ε1/ε2_at_633_nm": 0.03, "colour_CIELAB": {"L*": 80, "a*": -3, "b*": 7, "C*": 7}, "sunlight_absorbed_by_an_opaque_piece_percent": 41, "daylight_through_a_10_nm_film_percent": 22, "width_of_hyperbolic_range_eV": 0.0, "absorption_of_a_small_sphere_in_water_um2_per_um3": {"400 to 700 nm": 17, "700 to 1350 nm": 4.7}, "mean_interband_ε2_from_800_to_2500_nm": 42}, "ground_state": {"method": "r²SCAN", "program": "dft", "energy_above_hull_meV_per_atom": 42, "magnetic_order": "none"}, "notes_on_the_results": {"notes": ["The free electrons' plasma energy is 3.34 eV (2.3 across c and 4.8 along c). The plasmon is given for light polarised along c, where the crystal conducts best. With the transitions between bands, the lowest plasmon lies at 12.57 eV, where that polarisation's ε₁ rises through zero and ε₂, with the free electrons' part, is 1.0.", "Up to 8 eV, the mean ε₂ of the transitions between bands has a local peak of 13 at 4.8 eV. For light polarised along c, the ε₂ of the transitions between bands is already over 1 at 0.3 eV, the lowest energy that is looked at, so no onset is given. A clear window, in which it stays under 1 just above the plasmon, is looked for only where the plasmon lies under 5 eV.", "Between 0.5 and 5 eV, a small sphere of it in water absorbs with its most prominent peak at 2.93 eV, where its cross-section for each volume is 27 μm² per μm³ and ε is 0.11 + 8.4i for the polarisation that absorbs most. By 5 eV that cross-section has risen further, to 43. The sphere's plasmon needs ε₁ near −3.5 and a small ε₂.", "From 2.93 eV to 4.83 eV, ε₁ is negative for one polarisation and positive for another, and that is the widest of several such stretches. But to count as hyperbolic it has to be larger in size than ε₂ in both, and no such range is 0.05 eV wide. Within that stretch it comes nearest at 3.73 eV, where ε is 4.5 + 12i across c and −5.3 + 13i along c."]}, "run_times": {"this_property": ["r²SCAN single point with independent-particle optics (10 atoms, 350 k-points, 175-point k-mesh for the optics, 165 bands, k·p interpolation between the k-points): 96 s on 4 vCPUs (AMD EPYC)."]}}